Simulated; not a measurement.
{"formula": "EuRe2O8", "space_group": "P-3m1", "property": "refractive index and optical absorption", "method": {"name": "r²SCAN+rVV10 by independent particles, moved to HSE06's gap, without excitons, local fields, phonons or spin–orbit coupling", "program": "dft", "known_error": "Our tests don't cover a spectrum that fails its checks."}, "notes": ["The remaining notes are on the crystal's structure and ground state.", "r²SCAN can make the volume of a compound of divalent Eu 5% too small.", "r²SCAN puts europium's filled 4f states too high, so the real gap may be much wider than r²SCAN's.", "r²SCAN+rVV10 can choose the wrong magnetic order, or give one to a crystal that really has none."], "caution": "Some of these results are doubtful; see the notes after them.", "structure": {"cell": {"a": 6.465, "c": 4.835}, "sites": [["Eu", "1a", 0, 0, 0], ["Re", "2d", "1/3", "2/3", 0.3632], ["O", "2d", "1/3", "2/3", 0.7175], ["O", "6i", 0.1852, 0.8148, 0.2552]], "relaxed_in": "r²SCAN+rVV10", "starting_structure": "a calculated one from the Alexandria database"}, "values": {"refractive_index_at_589_nm": null, "onset_of_direct_absorption_at_1_per_μm_eV": null}, "ground_state": {"method": "r²SCAN+rVV10", "program": "dft", "energy_above_hull_meV_per_atom": 2, "magnetic_order": "ferromagnetic", "kind_of_order_is_decided_in_this_method": false}, "notes_on_the_results": {"notes": ["The unshifted direct gap is under 0.15 eV. The dipoles grow as one over that gap, and a shift doesn't shrink them, so the absorption near the edge can be far too high. So none of the figures in these notes is given as a value.", "Optical spectrum by independent particles, in the DFT code with r²SCAN+rVV10, without excitons, local fields, phonons or spin–orbit coupling. Every transition is moved up by 0.96 eV, which makes the least direct gap 1.08 eV, as in HSE06. The band gap in HSE06 is 1.05 eV, and without phonons nothing is absorbed between the two.", "The transition across r²SCAN+rVV10's least direct gap, at A, is weak: its Kane energy 2|p|²/m is 0.08 eV, as a mean over polarisations (0.12 across c and 0.00 along c). That is summed over the 2 transitions within about 0.03 eV of the lowest. No transition at that point up to 3.0 eV higher has a mean Kane energy of 1 eV.", "Averaged over polarisations, absorption reaches 1 per μm (10⁴ cm⁻¹) at 1.08 eV, which is 0.04 eV above the band gap of 1.05 eV, and 10 per μm at 1.34 eV. At 589 nm (2.10 eV) it is 27 per μm.", "Some polarisation reaches 1 per μm at 1.08 eV, and at 1.19 eV all of them do, a spread of 0.10 eV. By axis, it is first reached at 1.08 eV across c and 1.19 eV along c.", "Up to 8 eV, the mean ε₂, smoothed by 0.1 eV, has peaks of 8.1 at 1.6 eV, 1.5 at 3.3 eV and 8.2 at 6.3 eV.", "With the ions held, the mean permittivity is 6.24 in the static limit, for a long-wave index of 2.50 and a birefringence of 0.353. At 589 nm the mean refractive index is 0.88 (0.54 across c and 1.87 along c), with a birefringence of 1.337. That photon's energy lies above the direct gap, so the index there is the real part of a complex one, and can change fast with the wavelength. The mean index doesn't rise from 656 nm to 486, where it is 2.15 and 1.64, so it has no Abbe number.", "Sunlight (AM1.5G) offers 45.8 mA/cm² above the band gap of 1.05 eV, of which a film 500 nm thick on a mirror, with no reflection at its front, absorbs 37.4. With only the radiative loss of a perfect absorber with that gap, the film's efficiency would be 25.9%.", "The shift exceeds the gap that it corrects, so the strength of the absorption near the edge is uncertain. In a magnet one shift for all transitions is crude, and those within an ion's own shell, which colour many such crystals, are missing. Local fields would lower the index and the absorption most for light polarised perpendicular to its layers. If p, d or f levels of Re form a band edge, spin–orbit coupling mixes them, which can brighten a weak or forbidden transition, though not one that parity forbids, and can shrink the spread between polarisations. r²SCAN+rVV10 misplaces the f levels of Eu, so the transitions from or to them are unreliable.", "The remaining notes are on the crystal's structure and ground state.", "The crystal's relaxation moved far from the starting structure.", "The magnetic order is undecided, since the lowest states are too close to rank with confidence."]}, "run_times": {"this_property": ["HSE06 single point with band energies (11 atoms, 60 k-points, bands at 3 k-points, spin-polarised): 47 s on 16 vCPUs (Intel Xeon).", "r²SCAN+rVV10 single point with independent-particle optics (11 atoms, 576 k-points, 110 bands, k·p interpolation between the k-points, spin-polarised): 63 s on 16 vCPUs (Intel Xeon).", "r²SCAN+rVV10 single point with independent-particle optics (11 atoms, 576 k-points, 1 k-point for the optics, 36 empty bands, spin-polarised): 67 s on 16 vCPUs (Intel Xeon).", "Together these used 47 vCPU-minutes."]}}